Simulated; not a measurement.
{"formula": "Ca2WMoO6", "space_group": "P2_1/c", "property": "band gap", "method": {"name": "HSE06, without phonons or spin–orbit coupling", "program": "dft", "known_error": "In our one test on a magnet of a 4d or 5d metal HSE06's gap was about 2 eV wider than the measured one, and in 44 magnetic insulators of 3d metals it missed by 0.7 eV on average."}, "notes": ["Whether the gap is direct is judged in the zone of the magnetic cell, which is twice as large as the crystal's primitive cell and folds its bands.", "Spin–orbit coupling, which is left out, may change this gap.", "An atomic sphere holds only a third to three quarters of a 4d or 5d ion's spin.", "The remaining notes are on the crystal's structure and ground state.", "The gap in r²SCAN+U may be too narrow, but a U on Mo or W can also open a gap in a crystal that is really a metal.", "The magnetic orders were compared without spin–orbit coupling, which is strong on W, and can change which is lowest.", "r²SCAN+U can choose the wrong magnetic order, or give one to a crystal that really has none."], "caution": "Some of these results are doubtful; see the notes after them.", "structure": {"cell": {"a": 5.447, "b": 5.655, "c": 9.563, "beta": 124.41}, "sites": [["Ca", "4e", 0.2398, 0.0529, 0.7508], ["W", "2a", 0, 0, 0], ["Mo", "2d", 0.5, 0, 0.5], ["O", "4e", 0.1322, 0.2094, 0.44], ["O", "4e", 0.2418, 0.6903, 0.4555], ["O", "4e", 0.3421, 0.041, 0.2425]], "relaxed_in": "r²SCAN+U (U = 3 eV on W and 2.7 eV on Mo)", "starting_structure": "a calculated one from the Alexandria database"}, "values": {"band_gap_eV": 1.16, "gap_type": "indirect", "least_direct_gap_eV": 1.33, "band_gap_with_spin_orbit_eV": null, "sizes_of_the_largest_moments_within_atomic_spheres_μB": {"Mo": 1.64, "W": 0.41}}, "ground_state": {"method": "r²SCAN+U", "program": "dft", "energy_above_hull_meV_per_atom": 20, "band_gap_eV": 1.38, "band_gap_with_spin_orbit_eV": 1.35, "magnetic_order": "antiferromagnetic"}, "notes_on_the_results": {"notes": ["HSE06 can hold up moments and open a false gap in a compound of a 4d or 5d metal that is really a metal, as many ruthenates and molybdates are.", "HSE06 with spin–orbit coupling isn't set up here for magnets. The change that the coupling makes in r²SCAN+U would leave a gap of 1.13 eV, but what it does to this partly filled shell there needn't hold in HSE06.", "The remaining notes are on the crystal's structure and ground state.", "The lowest calculated mixture of competing phases rests on the fitted energy of Mo, with which that metal's compounds are usually off by 0.1 eV for each of its atoms, and seldom by over 0.3. Alloys and other metal-rich compounds of Mo are left out in r²SCAN+U, and one of them might lower the mixture.", "In its magnetic order, a distortion shifts atoms by up to 0.03 Å, which is averaged out in the structure that is given."]}, "run_times": {"this_property": ["HSE06 single point with band energies, 2 runs (40 atoms, 16 k-points, bands at 1 k-point, spin-polarised): 63 to 73 s each on 32 vCPUs (AMD EPYC).", "PBEsol+U single point, 2 runs (40 atoms, 8 k-points, spin-polarised): 17 to 26 s each on 4 vCPUs (AMD EPYC).", "PBEsol+U search for the lowest filling of the orbitals (40 atoms, 8 k-points, spin-polarised, light settings): 3.9 min on 4 vCPUs (AMD EPYC).", "Together these used 91 vCPU-minutes."]}}